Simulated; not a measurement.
{"formula": "BP", "space_group": "F-43m", "property": "the elastic constants, and the bulk, shear and Young's moduli", "method": {"name": "small strains, starting from the crystal as relaxed in optB88-vdW", "program": "VASP 6.6.1", "run_in": "optB88-vdW", "as_run": ["VASP strained the relaxed crystal, in optB88-vdW."], "in_general": "The cell is strained slightly along each independent direction, its atoms are relaxed, and the elastic constants are read from the stresses, in the ground state's own method and magnetic order. The moduli are Hill's means for a dense polycrystal at 0 K. They say how a perfect crystal gives at first, and nothing of when it yields or breaks. Our DFT code, VASP or ABINIT gives the forces and stresses, and our own scripts fit the constants to them. Outside our DFT code they also relax the atoms, and they correct VASP's stress for its cutoff."}, "notes": ["VASP strained the relaxed crystal, in optB88-vdW."], "structure": {"cell": {"a": 4.553}, "sites": [["B", "4a", 0, 0, 0], ["P", "4c", 0.25, 0.25, 0.25]], "relaxed_in": "optB88-vdW", "starting_structure": "a measured one from the Crystallography Open Database"}, "values": {"bulk_modulus_in_GPa": 161, "shear_modulus_in_GPa": 162, "Young's_modulus_in_GPa": 364}, "notes_on_the_results": {"notes": ["Elastic constants in GPa (atoms relaxed under strains of about 1%): C₁₁ = 339, C₁₂ = 71.9, C₄₄ = 185.", "A polycrystal, by Hill's mean: bulk modulus 161 GPa, shear modulus 162 GPa, Young's modulus 364 GPa, Poisson's ratio 0.12."]}, "run_times": {"this_calculation": ["The learned potential PET-OMat, finite-difference Hessian to precondition DFT's relaxation, 2 runs (2 atoms): 10 s each on 4 vCPUs (AMD EPYC).", "VASP, optB88-vdW relaxation in a fixed cell for the elastic constants, 2 runs (2 atoms, 9×9×9 k-mesh, 2 steps): 16 s each on 16 vCPUs (AMD EPYC).", "Together these used 9.9 vCPU-minutes."]}}